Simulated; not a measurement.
{"formula": "Zn5Te4S", "space_group": "Imm2", "property": "point defect", "of": {"defect": "N on S's site"}, "method": {"name": "r²SCAN+rVV10 supercell at one k-point, searched from several starting structures in PBEsol, corrected for its size, and set against HSE06's band edges", "program": "VASP 6.6.1, with our DFT code for the band edges and the permittivity, and pydefect 0.10.1 for the correction", "known_error": "Twenty-four acceptors' levels were 0.26 eV from measured ones on average, and mostly too deep; formation energies were 0.5 eV off for Schottky and Frenkel pairs, nearly all in halides, and a like calculation of neutral oxygen vacancies was 0.8 eV off."}, "notes": ["Charges from +1 to −1 were calculated, in a supercell of 50 atoms whose images lie 10.3 Å apart. There, at one mean-value k-point, away from Γ, VASP relaxed ten defect structures with PBEsol, and then, with r²SCAN+rVV10, the best at each charge that the defect held. A relaxation stops, often at its first step in the second functional, once it is predicted to gain under 4 meV more in the first or 8 meV in the second, and that gain is counted. One that runs out of steps may have up to 50 meV left. The size correction (after Kumagai and Oba) uses a static permittivity of 10.1 to 10.5 by axis.", "N₂ is taken as no richer than at 1000 K and 1 bar, and all else is at 0 K.", "Only the nearest neighbours are listed, so longer bonds may be left out.", "The remaining notes are on the crystal's structure and ground state.", "The gap in r²SCAN+rVV10 is typically 20 to 30% too narrow, by our tests.", "With spin–orbit coupling a gap in r²SCAN+rVV10 is usually too narrow, so it needn't be nearer the real one than the gap without."], "caution": "Some of these results are doubtful; see the notes after them.", "values": {"host_band_gap_eV": 1.97, "stable_charges": [0, -1], "transition_levels": [{"charges": "0/-1", "above_valence_band_eV": 0.05, "below_conduction_band_eV": 1.92, "kind": "shallow acceptor"}], "formation_energy_with_fermi_level_at_valence_band_top_eV": {"0": 2.03, "-1": 2.08}, "formation_energy_with_fermi_level_in_mid_gap_eV": 1.09, "growth_for_these_energies": {"favours_the_defect": "most", "chemical_potentials_from_elements_at_0_K_eV": {"N": -1.03, "S": -1.95}, "in_equilibrium_with": ["the phases into which the crystal would decompose, in its place", "N₂ gas at 1000 K and 1 bar", "elemental Zn", "solid ZnS from the Materials Project"]}}, "structure": {"cell": {"a": 4.204, "b": 21.059, "c": 5.909}, "sites": [["Zn", "2a", 0, 0, 0], ["Zn", "4d", 0, 0.2007, 0.0522], ["Zn", "4d", 0, 0.4113, 0.0535], ["Te", "4d", 0, 0.0953, 0.2894], ["Te", "4d", 0, 0.3048, 0.2916], ["S", "2b", 0, 0.5, 0.2928]], "relaxed_in": "r²SCAN+rVV10", "starting_structure": "a calculated one, made by putting other elements into a structure from the Materials Project or the Crystallography Open Database and relaxing it with the learned potential PET-OMat"}, "ground_state": {"method": "r²SCAN+rVV10", "program": "our DFT code", "energy_above_hull_meV_per_atom": 30, "magnetic_order": "none"}, "notes_on_the_results": {"notes": ["Aligned by the mean electrostatic potential, HSE06's valence-band top lies 0.25 eV below r²SCAN+rVV10's, and its conduction-band bottom 0.24 eV above r²SCAN+rVV10's, whose gap is 1.47 eV with the supercell's settings. These values leave out spin–orbit coupling, which narrows the ground state's gap by 0.16 eV. Unless it is said below, a deep level stays put while those edges move, so its depth changes by that edge's shift.", "The level (0/−1) is shallow: no deeper state of its hole was found by a search that began in PBEsol, and a hydrogen-like model with a calculated band mass of 0.38 free-electron masses binds it by roughly 0.049 eV.", "At a charge of −1, it has 4 Zn at 1.97 Å, where S had 4 Zn at 2.34 to 2.43 Å.", "These energies put the crystal 30 meV per atom above its competing phases of other formulas, which is within the functional's error, so it is taken as level with them, which narrows the chemical potentials' range or fixes them.", "With the Fermi level at the valence-band top, the formation energy is 3.60 eV at a charge of +1. By these runs that charge is never stable, and in a larger cell the defect may not keep it."]}, "run_times": {"this_property": ["Our DFT code, r²SCAN single point, 2 runs (10 atoms): 11 s (40 k-points) and 23 s (200 k-points) on 4 vCPUs (AMD EPYC).", "Our DFT code, r²SCAN single point with band energies, 3 runs (10 atoms): from 10 s (40 k-points, bands at 8 k-points) to 23 s (40 k-points, bands at 60 k-points) on 4 vCPUs, summing to 46 s.", "Our DFT code, HSE06 single point with band energies (10 atoms, 48 k-points, bands at 1 k-point): 91 s on 16 vCPUs (AMD EPYC).", "Our DFT code, r²SCAN DFPT Γ-point phonons, permittivity and Born charges with their ground state (10 atoms, 64 k-points, 432-point k-mesh for the density and further k-points of its own for the field's response): 7.2 min on 4 vCPUs (Intel Xeon Platinum 8488C).", "pydefect, finite-size charge corrections, 9 runs: 2 s each on 4 vCPUs (AMD EPYC), summing to 18 s.", "Its runs, timed or not, include those on the perfect crystal, and any on an element, but not those behind its hull of competing phases."]}}